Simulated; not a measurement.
{"formula": "LiCrHfSe4", "space_group": "P2/m", "property": "electric field gradients and quadrupole couplings", "method": {"name": "r²SCAN", "program": "dft", "known_error": "In our tests on 74 crystals, none a known magnet or with a U, 83 quadrupole couplings lay typically 10% from the measured ones, but small ones can be far off, and in four salts with nearly degenerate d orbitals Fe's Mössbauer splittings were mostly 1.6 to 3 times too large."}, "notes": ["The gradients are for atoms at rest. Vzz is the tensor's principal value of largest size. A coupling is the size of eQVzz/h, for the isotope's tabulated quadrupole moment Q (Stone, IAEA, INDC(NDS)-0833, 2021). A site's number counts its element's sites in the structure's order.", "Spin–orbit coupling is left out, which can move the gradients at and beside Hf. In our tests it moved some heavy elements' by next to nothing, and Bi's in Bi₂Se₃ by over half.", "The gradients are those of the magnetic state, whose order, uneven filling of the orbitals or slight distortion can give a site a gradient or an asymmetry that the structure's symmetry forbids. Where it makes a site's atoms differ, the largest is given. An NQR line leaves out the hyperfine field of that order, which would split it.", "The remaining notes are on the crystal's structure and ground state.", "With spin–orbit coupling a gap in r²SCAN is usually too narrow, so it needn't be nearer the real one than the gap without.", "r²SCAN can choose the wrong magnetic order, or give one to a crystal that really has none."], "caution": "The crystal's structure or ground state is in some doubt; see the notes after the results.", "values": {"sites": {"Li": {"Vzz_1e21_V_per_m2": 0.009, "asymmetry": 0.54, "Vzz_axis": "at 65° to its shortest bond (to Se)", "isotope": "7Li", "quadrupole_coupling_size_MHz": 0.0087, "highest_NQR_line_MHz": 0.0045}, "Cr": {"Vzz_1e21_V_per_m2": 1.15, "asymmetry": 0.78, "isotope": "53Cr", "quadrupole_coupling_size_MHz": 4.18, "highest_NQR_line_MHz": 2.29}, "Hf": {"Vzz_1e21_V_per_m2": -4.83, "asymmetry": 0.59, "isotope": "177Hf", "quadrupole_coupling_size_MHz": 394, "highest_NQR_line_MHz": 81.3}, "Se1": {"Vzz_1e21_V_per_m2": 9.15, "asymmetry": 0.26}, "Se2": {"Vzz_1e21_V_per_m2": -8.6, "asymmetry": 0.58}}}, "structure": {"cell": {"a": 6.419, "b": 3.734, "c": 6.477, "beta": 89.95}, "sites": [["Li", "1a", 0, 0, 0], ["Cr", "1c", 0, 0, 0.5], ["Hf", "1h", 0.5, 0.5, 0.5], ["Se", "2m", 0.3262, 0, 0.2649], ["Se", "2n", 0.1551, 0.5, 0.7277]], "relaxed_in": "r²SCAN", "starting_structure": "a calculated one, made by putting other elements into a structure from the Materials Project or the Crystallography Open Database and relaxing it with the learned potential PET-OMat"}, "ground_state": {"method": "r²SCAN", "program": "dft", "energy_above_hull_meV_per_atom": 5, "magnetic_order": "antiferromagnetic"}, "notes_on_the_results": {"notes": ["The remaining notes are on the crystal's structure and ground state.", "Without a U, the gap in r²SCAN of a compound with moments on an open d shell can be several times too narrow."]}, "run_times": {"this_property": ["r²SCAN single point with electric field gradients (14 atoms, 112 k-points, spin-polarised): 13 s on 16 vCPUs (AMD EPYC)."]}}